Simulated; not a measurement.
{"formula": "ZrSeS", "space_group": "P3m1", "property": "relaxed structure and ground state", "method": {"name": "r²SCAN-L", "program": "VASP 6.6.1", "in_general": "The crystal is relaxed with density functional theory in VASP, a plane-wave PAW code, using r²SCAN-L, a meta-GGA functional that takes the density's Laplacian in place of the orbitals' kinetic energy, with spin. DFT starts from a learned potential's guess (PET-MAD or PET-OMat) where that lies near the starting structure, and from the starting structure too where the guess goes far. A few collinear magnetic orders are tried wherever a moment survives, and the relaxation keeps the starting symmetry unless such an order lowers it. All this is at 0 K, for perfectly ordered crystals, without zero-point energy, spin–orbit coupling, a Hubbard U or long-range dispersion forces. VASP gives the energies, forces and stresses, and our own optimiser moves the atoms and the cell, with the stress corrected for the finite cutoff. With moments it converges badly in VASP at these settings. In our tests on 16 small magnets a tenth of its runs failed, and only four crystals had a result after four or more hours on 16 CPUs. Four elements that it doesn't take here converged in it to energies that seem too low by over 0.1 eV per atom, and a compound could do the same.", "caveats": ["In our tests this functional took one or more elements, which it isn't run on, to energies that seem too low by over 0.1 eV per atom. A compound could do the same.", "Real crystals have S and Se mixed at random. This is an ordered model, with S on one side of each layer and Se on the other."]}, "values": {"volume_Å3_per_atom": 25.2, "density_g_per_cm3": 4.44, "formation_energy_eV_per_atom": -1.629, "band_gap_eV": 0.92, "least_direct_gap_eV": 1.47, "magnetic_order": "none"}, "structure": {"cell": {"a": 3.742, "c": 6.234}, "sites": [["Zr", "1a", 0, 0, 0], ["Se", "1b", "1/3", "2/3", 0.2598], ["S", "1c", "2/3", "1/3", 0.7784]], "relaxed_in": "r²SCAN-L", "starting_structure": "a calculated one from the Materials Project", "before_relaxation": {"space_group": "P3m1", "cell": {"a": 3.75, "c": 6.235}, "sites": [["Zr", "1a", 0, 0, 0], ["Se", "1b", "1/3", "2/3", 0.2591], ["S", "1c", "2/3", "1/3", 0.7784]]}}, "notes_on_the_results": {"notes": ["Relaxed ZrSeS: space group P3m1, 3 atoms in the primitive cell, 25.20 Å³ per atom, 4.44 g/cm³", "Neighbours: Zr has 3 S at 2.56 Å and 3 Se at 2.70 Å [ZrS₃Se₃ octahedron]. Se has 3 Zr at 2.70 Å. S has 3 Zr at 2.56 Å. The shortest Zr–Zr distance is 3.74 Å.", "The strongest bonds, judged by their lengths, form layers, and the shortest contact between those is Se–S at 3.89 Å.", "Formation energy: −1.629 eV per atom, from hcp Zr (space group P6_3/mmc), trigonal Se (space group P3_121) and orthorhombic S₈ (space group Fddd).", "Magnetism: no moments survive from a start with parallel spins.", "Band gap (r²SCAN-L): 0.92 eV, indirect, from Γ to L. The least direct gap is 1.47 eV, at Γ."]}, "run_times": {"this_calculation": ["VASP, r²SCAN-L single point (3 atoms, 75 k-points, spin-polarised, light settings): 68 s on 4 vCPUs (AMD EPYC).", "The learned potential PET-OMat, finite-difference Hessian to precondition DFT's relaxation, 2 runs (3 atoms): 7 to 9 s each on 4 vCPUs (AMD EPYC).", "VASP, r²SCAN-L relaxation, 2 runs (3 atoms, 4 steps): 2.3 min (75 k-points) and 2.5 min (288 k-points) on 4 vCPUs (AMD EPYC).", "VASP, r²SCAN-L single point with band energies (3 atoms, 288 k-points, bands at 248 k-points): 2.7 min on 4 vCPUs (AMD EPYC).", "Together these used 36 vCPU-minutes."]}}